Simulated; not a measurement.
{"formula": "Y2OsB6", "space_group": "Pbam", "property": "plasma frequency and Fermi velocity", "method": {"name": "r²SCAN", "program": "The DFT code and BoltzTraP2 26.3.1", "known_error": "In our tests on 28 metals, its plasma frequencies missed the measured ones by 13% in the median and were mostly too high, most of all in the magnets Fe and FeSn, at 1.7 and 2.6 times the measured."}, "notes": ["BoltzTraP2 interpolated the bands from 1620 irreducible k-points. The sums over the Fermi surface are at 300 K, without spin–orbit coupling. The plasma frequency is Drude's, unscreened. All electrons are taken to have one mean free path λ, which isn't calculated. Correlations that make electrons heavier are left out."], "values": {"plasma_frequency_eV": 1.54, "rms_fermi_velocity_1e5_m_per_s": 3.69, "resistivity_times_mean_free_path_1e-16_ohm_m2": 82.6, "lowest_plasma_frequency_eV": 1.13, "highest_plasma_frequency_eV": 1.73, "resistivity_times_mean_free_path_along_best_axis_1e-16_ohm_m2": 69.7, "resistivity_times_mean_free_path_along_worst_axis_1e-16_ohm_m2": 126}, "structure": {"cell": {"a": 9.157, "b": 11.527, "c": 3.656}, "sites": [["Y", "4g", 0.0558, 0.1264, 0], ["Y", "4g", 0.1776, 0.4137, 0], ["Os", "4g", 0.1375, 0.6785, 0], ["B", "4h", 0.0161, 0.2868, 0.5], ["B", "4h", 0.0537, 0.5675, 0.5], ["B", "4h", 0.112, 0.9689, 0.5], ["B", "4h", 0.1323, 0.8139, 0.5], ["B", "4h", 0.2097, 0.2326, 0.5], ["B", "4h", 0.2469, 0.58, 0.5]], "relaxed_in": "r²SCAN", "starting_structure": "a calculated one from the Materials Project"}, "ground_state": {"method": "r²SCAN", "program": "dft", "energy_above_hull_meV_per_atom": 0, "magnetic_order": "none"}, "notes_on_the_results": {"notes": ["The plasma frequency is 1.73 eV along b, 1.69 along a and 1.13 along c, with a root mean square of 1.54. On their own k-mesh, these sums have 0.072 states per eV and atom at the Fermi level.", "The resistivity times λ is 69.7 × 10⁻¹⁶ Ω m² along b, 71.2 along a and 126 along c, with a harmonic mean of 82.6."]}, "run_times": {"this_property": ["r²SCAN single point with band energies, 10 runs (36 atoms, 144 k-points): from 19 s (bands at 46 k-points) to 67 s (bands at 810 k-points) on 16 vCPUs (AMD EPYC), summing to 7.0 min.", "BoltzTraP2, band interpolation and Boltzmann transport, 5 runs (36 atoms, 5 bands): from 2 s (46 irreducible k-points) to 17 s (1,620 irreducible k-points) on 4 vCPUs (AMD EPYC), summing to 30 s.", "Together these used 1.9 vCPU-hours."]}}